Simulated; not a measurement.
{"formula": "TlMnScS3", "space_group": "Cmcm", "property": "magnetic ordering temperature, exchange couplings and magnons", "method": {"name": "r²SCAN linear response, with a classical Monte Carlo", "program": "The DFT code and UppASD 6.0.2", "known_error": "On insulators it came within a fifth of the measured ordering temperature for 10 of 16 in our first test, but within a quarter for only 3 of 11 in a second, where it gave 0.5 to 5 times the measured one."}, "notes": ["The spins are turned slightly, with all the electrons free to relax, and the energy is mapped on E = −Σ J e·e over pairs of unit vectors, so a positive J favours parallel spins.", "The magnons are from linear spin-wave theory without anisotropy.", "The response is on a k-mesh of 45 points, with 252 empty bands and a smearing of 0.05 eV.", "The Curie–Weiss temperature is much rougher than an ordering temperature, and can have the wrong sign where couplings compete.", "A coupling's neighbours are the number of such pairs that an atom of its first site has, on average.", "With the same couplings, quantum spins S would have mean-field and Curie–Weiss temperatures (S + 1)/S times as large as these classical ones.", "For Cr, Mn, Fe and Ni, r²SCAN's couplings are about 1.1 to 1.7 times too strong (judging by Alaei et al., arXiv:2504.15764). Classical spins order too low, which partly hides that in the temperature.", "The values leave out spin–orbit coupling.", "The remaining notes are on the crystal's structure and ground state.", "r²SCAN can choose the wrong magnetic order, or give one to a crystal that really has none."], "caution": "Some of these results are doubtful; see the notes after them.", "values": {"neel_temperature_K": 169, "mean_field_temperature_K": 392, "curie_weiss_temperature_K": -503, "model_keeps_the_order": true, "magnon_bandwidth_meV": 48, "fastest_magnon_speed_km_per_s": 28, "slowest_magnon_speed_km_per_s": 0.7, "mean_spins_with_what_they_induce_μB": {"Mn": 4.83}, "chief_couplings": [{"pair": "Mn–Mn", "distance_Å": 3.81, "neighbours": 2, "spins": "opposed", "J_meV": -34.9}, {"pair": "Mn–Mn", "distance_Å": 5.28, "neighbours": 2, "spins": "parallel", "J_meV": -5.7}, {"pair": "Mn–Mn", "distance_Å": 6.52, "neighbours": 4, "spins": "opposed", "J_meV": -10.4}, {"pair": "Mn–Mn", "distance_Å": 7.32, "neighbours": 4, "spins": "half opposed", "J_meV": -0.6}, {"pair": "Mn–Mn", "distance_Å": 7.88, "neighbours": 4, "spins": "half opposed", "J_meV": -1.1}]}, "structure": {"cell": {"a": 3.812, "b": 14.134, "c": 10.205}, "sites": [["Tl", "4c", 0, 0.2634, 0.25], ["Mn", "4c", 0, 0.5486, 0.25], ["Sc", "4a", 0, 0, 0], ["S", "4c", 0, 0.9475, 0.25], ["S", "8f", 0, 0.3783, 0.5459]], "relaxed_in": "r²SCAN", "starting_structure": "a calculated one from the Alexandria database"}, "ground_state": {"method": "r²SCAN", "program": "dft", "energy_above_hull_meV_per_atom": 43, "magnetic_order": "antiferromagnetic"}, "notes_on_the_results": {"notes": ["In this calculation it is an insulator.", "All of one atom's couplings add up to: Mn +101 meV. In such a sum each counts as positive where it favours this order. The model fades them out between 7 and 14 Å, and each sum is of the faded ones, though the chief couplings are given whole. In the model, parallel spins lie 116 meV per spin above this order, with the structure held.", "This order isn't quite stable in the model, but cooling it in UppASD finds nothing that is lower by a thousandth of its energy.", "In one direction its order has next to no stiffness, since its layers or chains are hardly coupled or since couplings cancel, and a lone layer or chain of such spins never quite orders. So the Monte Carlo's figure is only an estimate: the temperature at which the order spreads across the finite sample that was simulated, or across one of its layers. Whether and where the real crystal orders would depend on its anisotropy and on quantum fluctuations, which are left out.", "The remaining notes are on the crystal's structure and ground state.", "Without a U, the gap in r²SCAN of a compound with moments on an open d shell can be several times too narrow."]}, "run_times": {"this_property": ["r²SCAN single point (24 atoms, 36 k-points, spin-polarised, light settings): 7 s on 16 vCPUs (AMD EPYC).", "r²SCAN single point with exchange couplings (24 atoms, 45 k-points, spin-polarised): 3.0 min on 16 vCPUs (AMD EPYC).", "UppASD, classical Heisenberg Monte Carlo temperature scan with the model's ground state and spin waves (4 spins and 168 couplings per cell, supercells of some thousands of spins): 30 s on 16 vCPUs (AMD EPYC).", "Together these used 58 vCPU-minutes."]}}